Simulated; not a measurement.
{"formula": "Ag3In", "space_group": "P6_3/mmc", "property": "orbital make-up of the electronic states", "method": {"name": "r²SCAN, with Löwdin's projections of the states", "program": "our DFT code", "known_error": "In our tests on 61 crystals, our DFT code and VASP agreed within 0.05 eV on a centre and 1 point on a share nine times in ten, but another choice of orbitals often changes a share by 10 to 60% of itself, and typically moves a centre by 0.1 eV, or by 0.3 for an early metal's d and 0.7 for a metal's p."}, "notes": ["Our DFT code projects the states on free atoms' orbitals, made orthogonal by Löwdin's method, and our own script averages over energy, so counts and shares are approximate.", "A shell's centre is the mean energy of the middle 80% of its filled states, over all its element's atoms, and its marks are the means around their 10% and 90% points. Its count includes its share of the bonds, so a formally empty shell has one too.", "Energies are from the Fermi level, and states are counted down to −12 eV, or −17 for In 5s and In 5p. A shell may have gaps between its marks, so its centre is a mean and needn't be a level. Weight in a distant band can pull a mark far out, and the centre too.", "Densities of states are of both spins, and are converged to about 5%, except beside narrow peaks and in dips. Those at the Fermi level are averaged over about 0.1 eV, so beside a steep edge they take in its tail.", "The rest of the states lies in shells that aren't named, such as most elements' outer s, or in no orbital, as between the atoms. Most metals' empty p shells aren't projected on, so their neighbours' counts and shares take in part of that weight.", "These states are calculated without spin–orbit coupling, which would split In 5p."], "structure": {"cell": {"a": 5.944, "c": 4.797}, "sites": [["Ag", "6h", 0.8354, 0.6708, 0.25], ["In", "2c", "1/3", "2/3", 0.25]], "relaxed_in": "r²SCAN", "starting_structure": "a calculated one from the Alexandria database"}, "values": {"filled_shells": {"Ag 4d": {"electrons_per_atom": 9.8, "centre_eV": -5.06, "lower_mark_eV": -6.2, "upper_mark_eV": -3.9}, "In 5s": {"electrons_per_atom": 1.4, "centre_eV": -5.86, "lower_mark_eV": -8.3, "upper_mark_eV": -1.2}, "In 5p": {"electrons_per_atom": 2.6, "centre_eV": -3.21, "lower_mark_eV": -6.5, "upper_mark_eV": -0.4}}, "states_at_the_fermi_level_per_eV_per_atom": 0.31, "mean_states_per_eV_per_atom_in_ranges_from_the_fermi_level": {"−1.5 to 0 eV": 0.3, "−0.3 to 0 eV": 0.33, "0 to 0.3 eV": 0.3, "0 to 1.5 eV": 0.25}, "shares_at_the_fermi_level_percent": {"In 5p": 48, "Ag 4d": 13, "In 5s": 9, "the rest": 29}, "states_at_the_fermi_level_per_eV_per_atom_of_its_element": {"Ag 4d": 0.055, "In 5s": 0.12, "In 5p": 0.6}}, "ground_state": {"method": "r²SCAN", "program": "our DFT code", "energy_above_hull_meV_per_atom": 0, "magnetic_order": "none"}, "notes_on_the_results": {"notes": ["Within 1.5 eV of the Fermi level the density of states, per eV and atom and averaged over about 0.1 eV, is highest (0.34) at the lower end of that range. Within 1.5 eV of the Fermi level it is lowest (0.20) at +1.30 eV."]}, "run_times": {"this_property": ["Our DFT code, r²SCAN single point with density of states (8 atoms, 392 k-points, 2,366-point k-mesh for the density of states): 22 s on 4 vCPUs (AMD EPYC)."]}}